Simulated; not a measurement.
{"series": "Core levels after adsorption of single atoms on bare Rh(111)", "what_changes": "the element", "about": "These values are gathered from the members' own records, and the series may have further members that aren't given here. A pair of members is compared in the methods that have both. The methods disagree on it if two put it in opposite orders, each by more than any stated margin, and it's otherwise too close to tell if one is within that margin. Signs are counted likewise. A percentage is null where the mean size is within the margin. Agreement between methods doesn't show that they're right.", "quantities": [{"quantity": "shift from the substrate's own line, of a surface atom that the species has changed, in eV", "methods_and_checks": ["Plane-wave PAW DFT in VASP 6.6.1, as the difference of total energies with and without a core hole, corrected on a surface for the hole's periodic images. Each functional takes the same structure, which r²SCAN+rVV10 in our DFT code relaxed, mostly from a learned potential's proposal. Each element's binding energies are tied to one measured line, so the functionals' agreement on their size shows little, and it's their changes between members that test them. The runs have a frozen core, and on our test molecules r²SCAN's 2p shifts of Al, Si, P and S were on average 6 to 7% larger than all-electron PySCF's, by up to 0.6 eV, and some metals' were off by as large a share or more. A small shift whose initial- and final-state parts nearly cancel can be off by a larger one. A member with unlike atoms of an element gives the sort that its note names. Unless the quantity names an element, that atom can be of another element from one member to the next, as the one that binds comes first. Outside metals each face has its own zero, its vacuum level, so a change of binding energy between faces includes that of their potentials, and spectra wouldn't show it as it stands. Members can differ in their site and coverage, and their own records have the known errors."], "members": [{"member": "H", "note": "3d5/2 of surface Rh bonded to H and 9 Rh", "r²SCAN": -0.41, "RPBE": -0.42, "PBEsol": -0.43}, {"member": "N", "note": "3d5/2 of surface Rh bonded to 9 Rh, and to N of the species", "r²SCAN": 0.08, "RPBE": 0.05, "PBEsol": 0.03}, {"member": "O", "note": "3d5/2 of surface Rh bonded to 9 Rh, and to O of the species", "r²SCAN": -0.11, "RPBE": -0.14, "PBEsol": -0.14}, {"member": "F", "note": "3d5/2 of surface Rh bonded to 9 Rh, and to F of the species; its sort is unchecked against measurements", "r²SCAN": -0.38, "RPBE": -0.39, "PBEsol": -0.38}, {"member": "S", "note": "3d5/2 of surface Rh bonded to 9 Rh, and to S of the species", "r²SCAN": -0.14, "RPBE": -0.16, "PBEsol": -0.18}, {"member": "Cl", "note": "3d5/2 of surface Rh bonded to 9 Rh, and to Cl of the species", "r²SCAN": -0.34, "RPBE": -0.35, "PBEsol": -0.33}, {"member": "Br", "note": "3d5/2 of surface Rh bonded to 9 Rh, and to Br of the species", "r²SCAN": -0.35, "RPBE": -0.35, "PBEsol": -0.34}], "agreement": {"margin": 0.1, "all methods": {"on_each_member's_sign": {"agree": 6, "disagree": 0, "too_close_to_tell": 1}, "on_each_pair's_order": {"agree": 14, "disagree": 0, "too_close_to_tell": 7}}, "RPBE against r²SCAN": {"on_each_member's_sign": {"agree": 6, "disagree": 0, "too_close_to_tell": 1}, "on_each_pair's_order": {"agree": 14, "disagree": 0, "too_close_to_tell": 7}, "mean_difference": -0.0157, "mean_absolute_difference_as_percent_of_the_mean_size": 6.1, "mean_absolute_difference_in_changes_between_members_as_percent_of_their_mean_size": 6.3}, "PBEsol against r²SCAN": {"on_each_member's_sign": {"agree": 6, "disagree": 0, "too_close_to_tell": 1}, "on_each_pair's_order": {"agree": 14, "disagree": 0, "too_close_to_tell": 7}, "mean_difference": -0.0171, "mean_absolute_difference_as_percent_of_the_mean_size": 8.8, "mean_absolute_difference_in_changes_between_members_as_percent_of_their_mean_size": 14.0}}}]}